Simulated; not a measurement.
{"property": "capture of carriers at a defect's level", "host": "silicon", "formula": "Si", "space_group": "Fd-3m", "defect": "Zn on a site of Si", "symbol": "Zn_Si", "level": "(-1/-2)", "series": ["Capture at the levels of Zn_Si in silicon", "Capture at the (-1/-2) level of Zn_Si in silicon, alone and with a neighbouring defect", "Capture at the (-1/-2) level of defects on a site of Si in silicon", "Capture at the (-1/-2) level of Zn on a group-IV site, in several hosts"], "method": "Every value is calculated by DFT, and not measured, in our plane-wave PAW DFT code. Each is under its method's name: the screened hybrid HSE06; DD-r²SCAN, which is r²SCAN with a share of 1/ε∞ = 0.089 of unscreened exact exchange; the middle-range hybrid HISS; or plain r²SCAN, whose gap is too narrow. The cell has 216 sites, on r²SCAN's lattice, with a shifted 2×2×2 k-mesh and smooth cutoffs centred on 300 eV (HSE06 and HISS) and 360 eV (DD-r²SCAN and r²SCAN). Each charge's start came from a search of many sites, shapes and spins in r²SCAN and HSE06, on an earlier build. HSE06 relaxed those starts. To find two states that a downhill path joins, one charge's structure is then given the other charge and relaxed. Each method relaxed both states at those spins, and followed each along the line through the minima, with closed shells kept unpolarised. Lower electronic states were searched for at both minima's structures, and not at the other points. The points take a looser SCF tolerance than the default, which moved a test's energy by under 0.2 meV. Where the carrier leaves its orbital on the defect, the difference of the two curves is extended as a straight line. Levels have Kumagai and Oba's correction (Phys. Rev. B 89, 195205), and count from that method's own band edges. Cross-sections follow Alkauskas, Yan and Van de Walle (Phys. Rev. B 90, 075202), on each method's anharmonic curves. All take HSE06's electron–phonon coupling with the bands within 26 meV of the edge, uncorrected for the cell's charge, and a point charge's Sommerfeld factor at HSE06's harmonic mean mass. That analysis is by our own code. There is no spin–orbit coupling, dispersion term, vibrational entropy or narrowing of the gap by vibrations.", "lab_check": {"result": "This kind missed most of the marks that were set before it was compared with measurements. Only its levels passed. The figures are HSE06's, mostly for Si, Ge and GaN, and no gate oxide or silicon nitride was checked.", "levels": "Passed in HSE06 and DD-r²SCAN, and missed in the other two. 55 of 57 were found, and missed by 0.13 eV on average (10% of the gap), and by up to 0.67. DD-r²SCAN's missed by 0.13, HISS's by 0.18 and r²SCAN's by 0.28. Differences within a host missed by 0.14 eV, which is 90% of their mean size, though those over 0.2 eV had the right sign in 93% of pairs. The only three in oxides (Ga₂O₃ and ZnO) were all about 0.4 eV too shallow (34 to 71% of their depth). HSE06's gaps of GaN and AlN are 8% too narrow, and the other hybrids' 5 to 16% too wide. Oxides' gaps may be further off.", "relaxation_energies": "Missed. 20 were too large by 0.17 eV on average (53% of the measured mean), as an offset and not a factor, and the other hybrids' were larger still. In GaN about 0.07 eV of that comes from how the measured ones are defined. Changes within a host were good to 28%, and those over 0.1 eV had the right sign in 96% of pairs. Ten phonon energies were 37% too low, largely as they leave out the ions beyond the cell.", "light": "Missed. All 16 energies were too low, by 0.45 eV on average (17%; DD-r²SCAN's missed by 12% and HISS's by 11%) and by up to 1.3 in ZnO, though changes over 0.2 eV within a host all had the right sign. Ten widths in GaN were within 11% on average, but their order was unreliable.", "cross_sections": "Missed badly. 30 of 44 got a value. The 16 that release under three times their relaxation energy were off by a median factor of 10, and by up to 10⁵. The other 14 were off by a median factor of about 6,000, and by up to 10¹⁰ or more, nearly all too low, as were all 7 at attractive centres.", "barriers": "Missed. The cross-sections' own had a value for only 11, which missed by 0.02 eV on average, or as much as their size. Of the 16 classical barriers on the curves, 8 were under 0.1 eV, and the rest were 0.12 to 2.3 eV. So a high barrier or a small cross-section here doesn't show that the real capture is slow."}, "known_error": "A random sample, of 69 levels of 25 defects, was repeated in HSE06 in a cell about twice as large, at one k-point. In gaps over 2 eV the levels moved by 0.3% of the gap on average, the relaxation energies by 1.5% of their mean and the barriers by 5% of theirs. In narrower gaps those were 1.3%, 7% and 27%, the last mostly in a few cases. Cross-sections typically moved under twofold, but at worst by over 10⁵ (in Ge). By the later, fuller set of those repeats, about one in nine distances between the minima, and one in seven Huang–Rhys factors, moved by 10% or more. Searching 26 crossings in all coordinates changed their barriers by about 20% of their mean, and lowered 5 by over 0.1 eV. In a small cell, VASP's HSE06 repeated 172 sums of the two relaxation energies to 0.3% of their mean in the wider gaps, and to 0.5% in the narrower. In one more it ended in another electronic state, and was 55% higher. A barrier that rests on an extended curve is rough. Searching 61 defects again, with three times the random moves, found a lower state at 7 of their 183 stable charges (4%).", "definitions": "Q is the mass-weighted distance along the straight line from the higher charge's minimum (x = 0) to the lower's (x = 1). A charge's relaxation energy is its energy at the other's structure above its own minimum. Its phonon energy is from the cell's curvature along Q about that minimum, and its Huang–Rhys factor counts the phonons in its relaxation. A barrier on the curves is the least classical energy at which the two states meet, with the carrier at its band's edge. Tunnelling or a crossing off the line can make a real activation energy far lower, and a repulsive centre's field adds to it. Marcus's is (released − λ)²/4λ, for the mean relaxation energy λ, where the two are within twofold. A capture is inverted if it releases more than the final charge's relaxation energy. Light's energies are vertical ones, between the level and that band's edge. They're given where they lie in the gap and both charges keep the carrier on the defect, and don't show that it glows. A width is at half height, for a Gaussian. It takes one vibration along the line for all those in the cell, and so is narrower than they would give wherever soft and stiff ones both take part. A cross-section is for direct capture by many phonons alone, into one final structure, and is the coefficient over √(3kT/m), with the density-of-states mass. It leaves out capture through excited or hydrogen-like states, other vibrations, Auger capture and light, so a real one can be far larger. The carrier is taken to be in its band, though many oxides trap holes by themselves. A host's atom between the sites, with an empty site beside it, has sometimes just swung aside by about 1 Å, with its bonds whole. A small v is a vacancy.", "notes_with_values_in_HSE06_unless_they_name_another_method": ["Some of these results are doubtful; see the notes after them."], "band_gap_eV": {"HSE06": 1.14, "DD-r²SCAN": 1.15, "HISS": 1.42, "r²SCAN": 0.77}, "level_above_valence_band_eV": {"HSE06": 0.64, "DD-r²SCAN": 0.63, "HISS": 0.83, "r²SCAN": 0.46}, "distance_between_the_minima_u½Å": {"HSE06": 1.42, "DD-r²SCAN": 1.35, "HISS": 1.52, "r²SCAN": 0.94}, "longest_move_of_an_atom_Å": {"HSE06": 0.1, "DD-r²SCAN": 0.09, "HISS": 0.12, "r²SCAN": 0.05}, "states": [{"charge": -1, "net_spin_μB": 1, "structure_in_HSE06": "One Zn lies on a 4-fold site of Si, with 4 Si at 2.35 to 2.51 Å.", "relaxation_is_a_rough_one_from_an_extended_curve_in": "r²SCAN", "relaxation_energy_eV": {"HSE06": 0.12, "DD-r²SCAN": 0.1, "HISS": 0.18, "r²SCAN": 0.05}, "phonon_energy_meV": {"HSE06": 23, "DD-r²SCAN": 23, "HISS": 24, "r²SCAN": 21}, "Huang_Rhys_factor": {"HSE06": 5.3, "DD-r²SCAN": 4.2, "HISS": 7.4, "r²SCAN": 2.2}}, {"charge": -2, "net_spin_μB": 0, "structure_in_HSE06": "One Zn lies on a 4-fold site of Si, with 4 Si at 2.35 Å.", "relaxation_energy_eV": {"HSE06": 0.16, "DD-r²SCAN": 0.15, "HISS": 0.22, "r²SCAN": 0.07}, "phonon_energy_meV": {"HSE06": 27, "DD-r²SCAN": 27, "HISS": 30, "r²SCAN": 25}, "Huang_Rhys_factor": {"HSE06": 6.0, "DD-r²SCAN": 5.5, "HISS": 7.2, "r²SCAN": 2.6}}], "electron_capture": {"reaction": "Zn_Si(-1) + e⁻ → Zn_Si(-2)", "centre": "repulsive", "energy_released_eV": {"HSE06": 0.49, "DD-r²SCAN": 0.52, "HISS": 0.59, "r²SCAN": 0.31}, "barrier_on_the_curves_eV": {"HSE06": 0.14, "DD-r²SCAN": 0.19, "HISS": 0.14, "r²SCAN": 0.13}, "Marcus's_barrier_eV": {"HSE06": 0.21, "DD-r²SCAN": 0.31, "HISS": 0.2, "r²SCAN": 0.29}, "emitted_light_eV": {"HSE06": 0.33, "DD-r²SCAN": 0.37, "HISS": 0.38, "r²SCAN": 0.25}, "its_width_at_0_K_eV": {"HSE06": 0.16, "DD-r²SCAN": 0.15, "HISS": 0.18, "r²SCAN": 0.1}, "absorbed_light_that_frees_the_carrier_eV": {"HSE06": 0.62, "DD-r²SCAN": 0.62, "HISS": 0.77}, "doubts_on_the_cross_section": "In HSE06 the capture releases over three times its relaxation energy, where one vibration gives far too little, and other routes usually take over.", "direct_multiphonon_cross_section_at_300_K_cm²": {"HSE06": 2.1e-19, "DD-r²SCAN": 7.5e-20, "HISS": 1.8e-19, "r²SCAN": 3.5e-19}, "its_range_among_the_hybrids_in_decades": 0.4, "in_HSE06": {"coupling_eV_per_u½Å": 0.0066, "coupling_taken_at": "Zn_Si(-1)", "Sommerfeld_factor_at_300_K": 0.034, "coefficient_at_300_K_cm³_per_s": 4.4e-12, "cross_section_cm²": {"150 K": 9.9e-21, "450 K": 1e-18}, "its_activation_energy_near_300_K_eV": 0.11}}, "hole_capture": {"reaction": "Zn_Si(-2) + h⁺ → Zn_Si(-1)", "centre": "attractive", "energy_released_eV": {"HSE06": 0.64, "DD-r²SCAN": 0.63, "HISS": 0.83, "r²SCAN": 0.46}, "barrier_rests_on_an_extended_curve_in": "HSE06, DD-r²SCAN, HISS and r²SCAN", "barrier_on_the_curves_eV": {"HSE06": 0.65, "DD-r²SCAN": 0.75, "HISS": 0.99, "r²SCAN": "0.9 to over 2.5, by where the extension begins"}, "Marcus's_barrier_eV": {"HSE06": 0.43, "DD-r²SCAN": 0.52, "HISS": 0.5, "r²SCAN": 0.72}, "emitted_light_eV": {"HSE06": 0.52, "DD-r²SCAN": 0.53, "HISS": 0.65}, "its_width_at_0_K_eV": {"HISS": 0.15}, "absorbed_light_that_frees_the_carrier_eV": {"HSE06": 0.81, "DD-r²SCAN": 0.78, "HISS": 1.04, "r²SCAN": 0.53}, "doubts_on_the_cross_section": "In HSE06 the capture releases over three times its relaxation energy, where one vibration gives far too little, and other routes usually take over. An attractive centre often captures much faster through its hydrogen-like states.", "direct_multiphonon_cross_section_at_300_K_cm²": {"HSE06": 2.2e-18, "DD-r²SCAN": 6.1e-19, "HISS": 4.2e-20}, "its_range_among_the_hybrids_in_decades": 1.7, "in_HSE06": {"coupling_eV_per_u½Å": 0.039, "coupling_taken_at": "Zn_Si(-1)", "Sommerfeld_factor_at_300_K": 14.0, "coefficient_at_300_K_cm³_per_s": 3.5e-11, "cross_section_cm²": {"150 K": 1.7e-19, "450 K": 1.7e-17}, "its_activation_energy_near_300_K_eV": 0.12}}, "agreement_between_methods": {"the_level_lies": {"in the gap's upper half": "HSE06, DD-r²SCAN, HISS and r²SCAN"}, "the_lower_barrier_on_the_curves_is": {"the electron's": "HSE06, DD-r²SCAN and HISS"}, "the_electron's_capture_is": {"inverted": "HSE06, DD-r²SCAN, HISS and r²SCAN"}, "the_hole's_capture_is": {"inverted": "HSE06, DD-r²SCAN, HISS and r²SCAN"}, "range_of_λ_among_the_hybrids_as_percent_of_its_mean": 48}, "atoms_in_HSE06": {"orbital_that_takes_the_carrier": "By Löwdin's projections at x = 0.5 and one k-point, which can make like atoms differ, it has 37% on Si4 (mostly p), and 11% on the half of the atoms that is furthest from the defect.", "bonds_and_near_distances_that_change_most_Å_from_-1_to_-2": ["Si4–Zn1 2.513 → 2.352", "Si10–Si7 2.367 → 2.345", "Si11–Si8 2.367 → 2.345", "Si12–Si9 2.367 → 2.345", "Si5–Si1 2.359 → 2.338", "Si6–Si3 2.359 → 2.338"], "columns": "atom | place at x = 0, in Å from the defect's middle | move to x = 1, in Å | moments at x = 0 and 1, in μB", "nearest_atoms": ["Zn1 | 0.00 0.00 0.00 | 0.06 -0.06 -0.06 | 0.14 0.00", "Si1 | -1.30 1.30 -1.48 | -0.01 0.01 0.06 | 0.03 0.00", "Si2 | -1.30 -1.48 1.30 | -0.01 0.06 0.01 | 0.03 0.00", "Si3 | 1.48 1.30 1.30 | -0.06 0.01 0.01 | 0.03 0.00", "Si4 | 1.45 -1.45 -1.45 | -0.04 0.04 0.04 | 0.28 0.00", "Si5 | -2.65 2.65 -0.09 | -0.01 0.01 0.00 | 0.03 0.00", "Si6 | 0.09 2.65 2.65 | 0.00 0.02 0.02 | 0.03 0.00", "Si7 | 0.04 -2.77 -2.77 | 0.06 -0.01 -0.01 | 0.03 0.00", "Si8 | 2.77 -2.77 -0.04 | 0.01 -0.01 -0.06 | 0.03 0.00", "Si9 | 2.77 -0.04 -2.77 | 0.01 -0.06 -0.01 | 0.03 0.00", "Si10 | 1.41 -4.13 -4.13 | 0.00 -0.01 -0.01 | 0.03 0.00", "Si11 | 4.13 -4.13 -1.41 | 0.01 -0.01 0.00 | 0.03 0.00", "Si12 | 4.13 -1.41 -4.13 | 0.01 0.00 -0.01 | 0.03 0.00"]}, "curves_in_HSE06": {"columns": "x | Q in u½Å | the cell's energy in eV above its own minimum, of Zn_Si(-1) | of Zn_Si(-2). Brackets mark a point that the curve leaves out, as one charge's electrons are changing their state there or before it, and a dash one that wasn't obtained.", "points": ["-4.77 | -6.78 | 2.573 | –", "-3.42 | -4.86 | 1.385 | (2.388)", "-2.19 | -3.11 | 0.586 | 1.386", "-1.02 | -1.45 | 0.132 | 0.614", "0.00 | 0.00 | 0.000 | 0.165", "0.25 | 0.36 | 0.008 | 0.095", "0.50 | 0.71 | 0.033 | 0.043", "0.75 | 1.07 | 0.076 | 0.011", "1.00 | 1.42 | (0.123) | 0.000", "1.89 | 2.69 | (0.281) | 0.161", "2.69 | 3.82 | – | 0.640", "3.41 | 4.85 | – | 1.444", "4.10 | 5.82 | – | 2.653"]}, "host_crystal": {"primitive_cell_Å": ["0.0000 2.7221 -2.7221", "-2.7221 -2.7221 0.0000", "0.0000 2.7221 2.7221"], "supercell_matrix": [[-3, -6, -3], [-3, 0, 3], [-3, 0, -3]], "nearest_image_Å": 16.3, "means_over_directions_in_HSE06": {"optical_permittivity": 11.22, "static_permittivity": 11.2}, "masses_of_one_band_and_valley_in_HSE06": {"electron": {"density_of_states": 0.32, "harmonic_mean": 0.26}, "hole": {"density_of_states": 0.57, "harmonic_mean": 0.22}}}, "notes_on_the_results": {"notes_with_values_in_HSE06_unless_they_name_another_method": ["In HSE06 and DD-r²SCAN the carrier changes its orbital on the defect between the minima. The curves keep to one orbital, so barriers beyond that change are less sure.", "In r²SCAN the range of the hole's barrier includes an extension from a point at which two orbitals seem to mix, which tends to be too high.", "This level was among the lab check's worse misses: in HSE06 the hole's cross-section was about 3 decades too small."]}, "run_times": ["HSE06 relaxation and search for lower electronic states in our DFT code, 3 runs (216 atoms): 26 to 45 s each on one H200.", "HSE06 in our DFT code: both charges' relaxations, the points of both curves, and the searches for lower electronic states (216 atoms): 291 s on one H200.", "HSE06 relaxation of the perfect supercell, and band edges in the primitive cell, in our DFT code (216 atoms): 23 s on one H200.", "HSE06 electron–phonon couplings with the band edges in our DFT code (216 atoms): 199 s on one H200.", "DD-r²SCAN in our DFT code: both charges' relaxations, the points of both curves, and the searches for lower electronic states (216 atoms): 470 s on one H100.", "DD-r²SCAN relaxation of the perfect supercell, and band edges in the primitive cell, in our DFT code (216 atoms): 19 s on one H200.", "HISS in our DFT code: both charges' relaxations, the points of both curves, and the searches for lower electronic states (216 atoms): 348 s on one H200.", "HISS relaxation of the perfect supercell, and band edges in the primitive cell, in our DFT code (216 atoms): 29 s on one H100.", "r²SCAN in our DFT code: both charges' relaxations, the points of both curves, and the searches for lower electronic states (216 atoms): 2,183 s on 32 vCPUs (AMD EPYC).", "r²SCAN relaxation of the perfect supercell, and band edges in the primitive cell, in our DFT code (216 atoms): 34 s on 32 vCPUs (AMD EPYC)."]}